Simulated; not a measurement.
{"step": "CHC(CF3)O* + O* → CC(CF3)O* + OH*", "face": "Rh(111)", "about": "Part of a network of reactions for the thermal atomic layer deposition of Rh on itself. The slab was cut from the crystal at rev-vdW-DF2's lattice (a = 3.811 Å), and is 6.6 Å thick, with its lowest 50% of atoms held. In rev-vdW-DF2's tests of this slab with Cl, CO and an adatom, a finer k-mesh than the energies' moved an energy of adsorption by up to 0.01 eV (0.6%), a wider cell (where the site was the same) by 0.04 eV (2.1%), and more held layers by 0.06 eV (3.0%), where the percentages are of those energies' mean size. The clean slab has no moment in rev-vdW-DF2, but r²SCAN+rVV10 has a magnetic state that is 3 meV an atom lower, which isn't used.", "method": "Plane-wave PAW DFT in our DFT code. rev-vdW-DF2 made the structures and vibrations, from starts that learned potentials proposed, and r²SCAN+rVV10, optB88-vdW and RPBE are single points on those structures. optB88-vdW is close kin to rev-vdW-DF2, so their agreement shows little, and RPBE has no dispersion, so it binds large fragments too weakly. A star marks what is adsorbed. Each fragment is alone in its cell on a clean face, where a film that grows is crowded and rough. Energies are electronic, with no zero-point energy unless they say so. The slab is Rh64, with its lowest 32 atoms held, in a cell of 1.01 nm² by 25 Å, with a dipole correction. Its k-mesh is 2×2 shifted for structures and 3×3 shifted for energies, which are extrapolated from a Gaussian smearing of 0.2 eV. Each energy had a search for lower electronic states. rev-vdW-DF2's also tested for a magnet, and the other methods have spin only where it found one. Wavenumbers are with the slab held still, so by the reduced mass the stretch of a bond to one of its atoms is too low, by up to about half where that atom is much the lighter. Reactants and products are each at their lowest found, and apart, from runs that aren't among those timed here. Atoms count as bonded within 1.22 times the sum of their covalent radii plus 0.1 Å, and hollows of different stacking aren't told apart.", "search": "The learned potential PET-MAD began 18 scans and 40 guesses with the bonds half made, and refined the lowest, which it also tried at 24 other places. Another learned potential climbed from 32 copies of the lowest tops. DFT tried 2 of the lowest paths, and a lower one may exist. Moves between sites and conformers are taken to be faster than the step. One calculator jumped between all these structures, which is the likely cause of any warning on its trajectory's energy.", "known_errors": ["Against 15 barriers of small molecules on Ru, Rh, Ir and NiAl, derived from measurements (three are those of functionals that match molecular beams, one of them RPBE), the mean absolute error was 0.41 eV (46% of the mean size) in rev-vdW-DF2, 0.50 (55%) in r²SCAN+rVV10, 0.35 (39%) in optB88-vdW and 0.16 (18%) in RPBE. On average rev-vdW-DF2 put the 7 from the gas 0.56 eV (77%) too low, the 5 splittings on the surface 0.29 eV (31%) too low and the 3 recombinations 0.28 eV (22%) too high. In rev-vdW-DF2, 29 differences between them of over 0.2 eV (0.87 on average) were 58% off, and 86% had the right sign. So rev-vdW-DF2 missed our pass mark (0.2 eV and 25%, with differences under 50% off and 85% right in sign). RPBE met it. Trends between faces are barely tested. No measured case had a halogen, a precursor or a large ligand, or was on Mo or a silicide.", "A random 162 steps were searched again on PET-MAD alone, about three times as hard and from another seed. In rev-vdW-DF2 its top was over 0.1 eV lower (about 14% of a typical barrier) in 24, and that much higher in 11. Only 10 of the lower ones were converged saddles that lead to the products, and those were at most 0.5 eV lower.", "As a test of the program alone, VASP made r²SCAN+rVV10 single points on the same structures for 1099 steps of smaller fragments without spin. Its barriers differed from our DFT code's by a mean 0.004 eV (0.6% of their mean size), and by at most 0.03."], "outcome": "The top is a saddle that was converged on DFT's forces, with a negative curvature along its mode. DFT relaxations from its two sides gave the structures before and after it. Those could stop at 0.05 eV/Å, so either may be a shelf and no true minimum.", "top_above_the_reactants_eV": {"rev-vdW-DF2": 1.41, "r²SCAN+rVV10": 1.5, "optB88-vdW": 1.48, "RPBE": 1.46, "range": "0.09 eV, 6% of their mean size (0.09 eV without RPBE)"}, "reaction_energy_eV": {"rev-vdW-DF2": 0.24, "r²SCAN+rVV10": 0.18, "optB88-vdW": 0.27, "RPBE": 0.28, "range": "0.10 eV, 41% of their mean size (0.09 eV without RPBE)", "signs": "agree"}, "rates": {"about": "By transition-state theory, at kT/h over the highest in free energy of the top and the two sides, with no tunnelling, diffusion or count of equivalent paths. Where two fragments meet, a constant is per site, and is to be multiplied by both coverages. The adsorbate's atoms vibrate harmonically on a rigid slab, with imaginary modes and those under 50 cm⁻¹ raised to that, which understates the entropy of what is loosely bound.", "°C": [200, 300, 400], "forward": {"rev-vdW-DF2_zero_point_change_to_the_top_eV": -0.15, "rev-vdW-DF2_prefactor_over_the_top_at_300_°C_per_s": "1.0e+13", "log10_rate_constant_per_s": {"rev-vdW-DF2": [-0.5, 1.9, 3.6], "r²SCAN+rVV10": [-1.4, 1.2, 3.0], "optB88-vdW": [-1.1, 1.4, 3.2], "RPBE": [-1.0, 1.5, 3.3], "range": [0.9, 0.7, 0.6], "range_without_RPBE": [0.9, 0.7, 0.6]}}, "backward": {"rev-vdW-DF2_zero_point_change_to_the_top_eV": -0.15, "rev-vdW-DF2_prefactor_over_the_top_at_300_°C_per_s": "5.8e+12", "log10_rate_constant_per_s": {"rev-vdW-DF2": [1.8, 3.7, 5.1], "r²SCAN+rVV10": [0.2, 2.4, 4.0], "optB88-vdW": [1.5, 3.5, 4.9], "RPBE": [1.7, 3.7, 5.1], "range": [1.6, 1.3, 1.1], "range_without_RPBE": [1.6, 1.3, 1.1]}}}, "in_rev-vdW-DF2": {"apart": {"CHC(CF3)O*": "C to 3 Rh; C to 1 Rh; O to 1 Rh", "O*": "O to 3 Rh", "CC(CF3)O*": "C to 3 Rh; C to 1 Rh; O to 1 Rh", "OH*": "O to 3 Rh"}, "along_the_path": {"before": {"eV_against_the_top_on_the_structures_mesh": -1.28, "parting_C1–H2_Å": 1.1, "forming_H2–O9_Å": 2.5, "bonded": "C to 2 Rh; C to 1 Rh; O to 1 Rh; O to 3 Rh"}, "top": {"eV_against_the_top_on_the_structures_mesh": 0.0, "parting_C1–H2_Å": 1.43, "forming_H2–O9_Å": 1.29, "bonded": "C to 3 Rh; C to 1 Rh; O to 1 Rh; O to 3 Rh"}, "after": {"eV_against_the_top_on_the_structures_mesh": -1.01, "parting_C1–H2_Å": 3.37, "forming_H2–O9_Å": 0.97, "bonded": "C to 3 Rh; C to 1 Rh; O to 1 Rh; O to 3 Rh"}}, "at_the_top": {"bonds_to_the_slab_Å": {"C1–Rh(s)": [1.96, 2.16, 2.17], "C3–Rh(s)": [2.2], "O4–Rh(s)": [2.08], "O9–Rh(s)": [2.02, 2.13, 2.27]}, "own_bonds_Å": {"C1–C3": 1.46, "C3–O4": 1.32, "C3–C5": 1.53, "C5–F6": 1.35, "C5–F7": 1.35, "C5–F8": 1.35}, "bader_charge_e": -1.29, "bader_charges_e": {"C1": -0.44, "H2": 0.41, "C3": 0.65, "O4": -0.96, "C5": 1.77, "F6": -0.61, "F7": -0.63, "F8": -0.64, "O9": -0.84}, "work_function_eV": {"clean": 5.43, "with_it": 5.91}, "d_band_centre_of_the_bonded_atoms_when_clean_eV": -1.77, "largest_move_of_a_slab_atom_Å": 0.14, "wavenumbers_cm-1": "1706i 41 49 58 142 170 191 252 258 305 361 375 446 451 487 534 615 631 653 771 893 1072 1085 1103 1178 1242 1311", "structure_Å": "C1 0.00 0.00 1.39; H2 -0.70 1.16 1.85; C3 0.47 -1.19 2.09; O4 1.75 -1.52 2.08; C5 -0.32 -1.79 3.26; F6 0.17 -1.32 4.43; F7 -0.23 -3.14 3.29; F8 -1.63 -1.45 3.20; O9 -1.33 2.22 1.48; Rh(s) -1.60 0.64 0.08; Rh(s) -0.22 -1.69 0.06; Rh(s) 1.18 0.74 0.01; Rh(s) 2.47 -1.64 0.14; Rh(s) -2.91 3.02 0.06; Rh(s) -0.19 3.08 0.06"}}, "run_times": ["a search for a fragment's poses with the learned potential PET-MAD (72 atoms): 214 s on 16 vCPUs (AMD EPYC).", "a search for a step's saddles with the learned potential PET-MAD (73 atoms): 1,072 s on 16 vCPUs (AMD EPYC).", "rev-vdW-DF2 search for a saddle and its ends in our DFT code, with the learned potential PET-MAD choosing the steps (73 atoms): 489 s on 16 vCPUs (AMD EPYC).", "rev-vdW-DF2 relaxation of a slab in our DFT code (64 atoms): 27 s on 16 vCPUs (AMD EPYC).", "rev-vdW-DF2 single point on a slab in our DFT code, with a search for lower electronic states, 3 runs (64 to 73 atoms): 18 to 247 s each on 16 vCPUs (AMD EPYC).", "r²SCAN+rVV10 single point on a slab in our DFT code, with a search for lower electronic states, 2 runs (64 to 73 atoms): 101 to 144 s each on 16 vCPUs (AMD EPYC).", "optB88-vdW single point on a slab in our DFT code, with a search for lower electronic states, 2 runs (64 to 73 atoms): 40 to 71 s each on 16 vCPUs (AMD EPYC).", "RPBE single point on a slab in our DFT code, with a search for lower electronic states, 2 runs (64 to 73 atoms): 29 to 38 s each on 16 vCPUs (AMD EPYC).", "searches for saddles and their ends with a learned potential, and not DFT (73 atoms): 15 s on one shared H100.", "rev-vdW-DF2 force constants of an adsorbate by finite differences in our DFT code, 2 runs (73 atoms): 297 to 482 s each on 16 vCPUs (AMD EPYC)."]}